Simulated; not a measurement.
{"series": "Permittivity and gap: perovskite SrMO₃ with 1 In for M and 1 Nb for M in 8 formula units, in the lowest arrangement found, stress-free", "what_changes": "M", "about": "These values are gathered from the members' own records, and the series may have further members that aren't given here. A pair of members is compared in the methods that have both. The methods disagree on it if two put it in opposite orders, each by more than any stated margin, and it's otherwise too close to tell if one is within that margin. Signs are counted likewise. A percentage is null where the mean size is within the margin. Agreement between methods doesn't show that they're right.", "quantities": [{"quantity": "1000 over the mean static permittivity", "methods_and_checks": [{"for": ["Hf", "Zr"], "about": "DFT in VASP at 0 K, in small ordered cells, from structures that the learned potential PET-MAD proposed. Each functional has its own relaxations. A ferroelectric cell's permittivity is that of one frozen domain. So a dopant or strain that makes it more polar can lower it here, and yet raise it at room temperature, by bringing the Curie point nearer. No such permittivity has a check against measurements. Of the checks against measurements that bear on such cells, r²SCAN+rVV10 passed 2 and missed 1, as the members' records say. It missed the check of changes with doping and alloying. A doped cell is one arrangement in one shape of cell, either of which can decide the sign of a change."}, {"for": ["Ti"], "about": "DFT in VASP at 0 K, in small ordered cells, from structures that the learned potential PET-MAD proposed. Each functional has its own relaxations. A ferroelectric cell's permittivity is that of one frozen domain. So a dopant or strain that makes it more polar can lower it here, and yet raise it at room temperature, by bringing the Curie point nearer. No such permittivity has a check against measurements. Of the checks against measurements that bear on such cells, r²SCAN+rVV10 passed 2 and missed 3, as the members' records say. It missed the check of changes with doping and alloying. A doped cell is one arrangement in one shape of cell, either of which can decide the sign of a change. Undoped SrTiO₃ is slightly ferroelectric here in r²SCAN+rVV10 and PBEsol, but not in the LDA, so a change that undoes this can raise its permittivity. The real crystal isn't polar even when cold, because of its ions' quantum motion, which is left out here."}], "members": [{"member": "Hf", "note": "As the cell repeats, its added Nb and In atoms form endless rows of sites under 4 Å apart.", "r²SCAN+rVV10": 31.3, "PBEsol": 28.4, "LDA": 32.1}, {"member": "Ti", "note": "As the cell repeats, its added Nb and In atoms form endless rows of sites under 4 Å apart. By formal charges, its ions' shifts give a polarisation in µC/cm² of 13.4 in r²SCAN+rVV10, 15.9 in PBEsol and 9.2 in the LDA. Its own record lists a doubt.", "r²SCAN+rVV10": 6.6, "PBEsol": 8.5}, {"member": "Zr", "note": "As the cell repeats, its added Nb and In atoms form endless rows of sites under 4 Å apart.", "r²SCAN+rVV10": 25.2, "PBEsol": 23.2, "LDA": 28.0}]}, {"quantity": "the permittivity between fields of ±1 MV/cm along the most polarisable axis", "methods_and_checks": [{"for": ["Hf", "Zr"], "about": "DFT in VASP at 0 K, in small ordered cells, from structures that the learned potential PET-MAD proposed. Each functional has its own relaxations. For such cells it has no check against measurements. A doped cell is one arrangement in one shape of cell, either of which can decide the sign of a change."}, {"for": ["Ti"], "about": "DFT in VASP at 0 K, in small ordered cells, from structures that the learned potential PET-MAD proposed. Each functional has its own relaxations. Of the checks against measurements that bear on such cells, r²SCAN+rVV10 passed none and missed 1, as the members' records say. A doped cell is one arrangement in one shape of cell, either of which can decide the sign of a change."}], "members": [{"member": "Hf", "note": "As the cell repeats, its added Nb and In atoms form endless rows of sites under 4 Å apart.", "r²SCAN+rVV10": 34.6, "PBEsol": 38.9, "LDA": 34.3}, {"member": "Ti", "note": "As the cell repeats, its added Nb and In atoms form endless rows of sites under 4 Å apart. The field switches it in every functional. Its own record lists a doubt.", "r²SCAN+rVV10": 192.0, "PBEsol": 208.0, "LDA": 173.0}, {"member": "Zr", "note": "As the cell repeats, its added Nb and In atoms form endless rows of sites under 4 Å apart.", "r²SCAN+rVV10": 43.4, "PBEsol": 48.4, "LDA": 39.5}], "agreement": {"margin": 5.2, "all methods": {"on_each_member's_sign": {"agree": 3, "disagree": 0}, "on_each_pair's_order": {"agree": 2, "disagree": 0, "too_close_to_tell": 1}}, "PBEsol against r²SCAN+rVV10": {"on_each_member's_sign": {"agree": 3, "disagree": 0}, "on_each_pair's_order": {"agree": 3, "disagree": 0}, "mean_difference": 8.43, "mean_absolute_difference_as_percent_of_the_mean_size": 9.4, "mean_absolute_difference_in_changes_between_members_as_percent_of_their_mean_size": 7.4}, "LDA against r²SCAN+rVV10": {"on_each_member's_sign": {"agree": 3, "disagree": 0}, "on_each_pair's_order": {"agree": 2, "disagree": 0, "too_close_to_tell": 1}, "mean_difference": -7.73, "mean_absolute_difference_as_percent_of_the_mean_size": 8.6, "mean_absolute_difference_in_changes_between_members_as_percent_of_their_mean_size": 11.9}}}, {"quantity": "the gap, in eV", "methods_and_checks": ["DFT in VASP at 0 K, in small ordered cells, from structures that the learned potential PET-MAD proposed. Each functional has its own relaxations, but for the hybrids and any G₀W₀, which are on the r²SCAN+rVV10 structures. Of the checks against measurements that bear on such cells, HSE06 passed 1 and missed none, as the members' records say. A doped cell is one arrangement in one shape of cell, either of which can decide the sign of a change."], "members": [{"member": "Hf", "note": "As the cell repeats, its added Nb and In atoms form endless rows of sites under 4 Å apart.", "r²SCAN+rVV10": 3.29, "PBEsol": 2.89, "LDA": 2.85, "HSE06": 4.33, "dielectric-dependent hybrid": 4.82}, {"member": "Ti", "note": "As the cell repeats, its added Nb and In atoms form endless rows of sites under 4 Å apart. Its own record lists a doubt.", "r²SCAN+rVV10": 2.33, "PBEsol": 2.01, "LDA": 1.84, "HSE06": 3.43, "dielectric-dependent hybrid": 3.52}, {"member": "Zr", "note": "As the cell repeats, its added Nb and In atoms form endless rows of sites under 4 Å apart.", "r²SCAN+rVV10": 3.23, "PBEsol": 2.82, "LDA": 2.79, "HSE06": 4.27, "dielectric-dependent hybrid": 4.68}], "agreement": {"margin": 0.02, "all methods": {"on_each_member's_sign": {"agree": 3, "disagree": 0}, "on_each_pair's_order": {"agree": 3, "disagree": 0}}, "PBEsol against r²SCAN+rVV10": {"on_each_member's_sign": {"agree": 3, "disagree": 0}, "on_each_pair's_order": {"agree": 3, "disagree": 0}, "mean_difference": -0.377, "mean_absolute_difference_as_percent_of_the_mean_size": 12.8, "mean_absolute_difference_in_changes_between_members_as_percent_of_their_mean_size": 9.4}, "LDA against r²SCAN+rVV10": {"on_each_member's_sign": {"agree": 3, "disagree": 0}, "on_each_pair's_order": {"agree": 3, "disagree": 0}, "mean_difference": -0.457, "mean_absolute_difference_as_percent_of_the_mean_size": 15.5, "mean_absolute_difference_in_changes_between_members_as_percent_of_their_mean_size": 5.2}, "HSE06 against r²SCAN+rVV10": {"on_each_member's_sign": {"agree": 3, "disagree": 0}, "on_each_pair's_order": {"agree": 3, "disagree": 0}, "mean_difference": 1.06, "mean_absolute_difference_as_percent_of_the_mean_size": 35.9, "mean_absolute_difference_in_changes_between_members_as_percent_of_their_mean_size": 6.3}, "dielectric-dependent hybrid against r²SCAN+rVV10": {"on_each_member's_sign": {"agree": 3, "disagree": 0}, "on_each_pair's_order": {"agree": 3, "disagree": 0}, "mean_difference": 1.39, "mean_absolute_difference_as_percent_of_the_mean_size": 47.1, "mean_absolute_difference_in_changes_between_members_as_percent_of_their_mean_size": 35.4}}}]}